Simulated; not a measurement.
{"formula": "K2Sn2S5", "space_group": "C2/c", "property": "the band gap in LAK, TASK, mTASK or HLE17, semilocal stand-ins for a hybrid", "method": {"name": "a meta-GGA made for gaps, starting from the crystal as relaxed in r²SCAN+rVV10", "program": "VASP 6.6.1", "settings": {"functional": "HLE17"}, "run_in": "HLE17", "in_general": "Each meta-GGA is self-consistent on the ground state's structure and magnetic order, without spin–orbit coupling. In our tests against measured gaps, mean errors for s–p semiconductors and wide-gap insulators were: TASK +0.1 and −0.5 eV, mTASK +0.4 and +0.5, LAK −0.2 and −2.4, HLE17 −0.3 and −1.7, and r²SCAN −0.6 and −2.5. All were low for oxides with empty d shells, and TASK averaged −0.7 in oxides and fluorides. VASP gives the levels, and our own scripts find the band edges. Any check in GPAW calls Libxc through a wrapper of our own for LAK and HLE17, and makes some of its PAW files afresh.", "caveats": ["HLE17's authors scaled its exchange and correlation empirically, partly to match semiconductors' measured band gaps, and this crystal may have been among those used."]}, "values": {"band_gap_in_HLE17_in_eV": 1.79, "excess_of_the_least_direct_gap_over_the_band_gap_in_HLE17_in_eV": 0.21}, "structure": {"cell": {"a": 11.04, "b": 7.705, "c": 11.628, "beta": 108.19}, "sites": [["K", "8f", 0.2219, 0.1653, 0.3177], ["Sn", "8f", 0.0934, 0.3419, 0.9416], ["S", "4e", 0, 0.8236, 0.25], ["S", "8f", 0.02, 0.3677, 0.1191], ["S", "8f", 0.1965, 0.0476, 0.0396]], "relaxed_in": "r²SCAN+rVV10", "starting_structure": "a calculated one from the Materials Project"}, "notes_on_the_results": {"notes": ["Band gap in HLE17, by VASP, on the structure that r²SCAN+rVV10 gave: 1.79 eV, indirect, from the zone-boundary point k = (1, 0, 0) to Γ. The least direct gap is 2.00 eV, at Γ. Here k is in the reciprocal axes of the conventional cell.", "Band gap in r²SCAN+rVV10 itself, by our DFT code in the ground state: 1.88 eV, indirect, from the zone-boundary point k = (1, 0, 0) to Γ."]}, "run_times": {"this_calculation": ["VASP, HLE17 ground state and band-edge search (18 atoms, 24 k-points): 7.0 min on 16 vCPUs (Intel Xeon)."]}}